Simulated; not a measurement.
{"formula": "Ca4TbO(BO3)3", "space_group": "Cm", "property": "effective masses", "method": {"name": "r²SCAN without spin–orbit coupling or phonons, as the bare bands' conductivity masses, averaged over each edge's carriers at 300 K", "program": "Our DFT code and BoltzTraP2 26.3.1"}, "notes": ["A carrier's mass is the harmonic mean over directions.", "The distance to the next band is the least at one k-point, among the states within 0.1 eV of the edge.", "Real 4f levels, which are left out, can lie within the gap, and then take the place of a band edge.", "The remaining notes are on the crystal's structure and ground state.", "Tb is calculated as trivalent, with its 4f electrons held in the core, so their moment and levels are left out. Its PAW file is pslibrary's, regenerated with an added f projector that was set by agreement with VASP.", "Tb's filled 4f level can really lie above the anions' bands, and narrow the gap greatly.", "The gap in r²SCAN is usually too narrow, unless a real 4f level lies inside it."], "caution": "Some of these results are doubtful; see the notes after them.", "structure": {"cell": {"a": 8.064, "b": 15.968, "c": 3.536, "beta": 101.28}, "sites": [["Ca", "4b", 0, 0.1122, 0], ["Ca", "4b", 0.1215, 0.3171, 0.3268], ["Tb", "2a", 0.3605, 0, 0.6739], ["B", "2a", 0.7324, 0, 0.3723], ["B", "4b", 0.309, 0.1938, 0.7545], ["O", "2a", 0.1879, 0, 0.0945], ["O", "2a", 0.5581, 0, 0.2757], ["O", "4b", 0.1508, 0.1722, 0.5574], ["O", "4b", 0.3188, 0.4252, 0.4205], ["O", "4b", 0.3298, 0.2683, 0.9521], ["O", "4b", 0.4458, 0.1414, 0.75]], "relaxed_in": "r²SCAN", "starting_structure": "a calculated one from the Open Quantum Materials Database"}, "values": {"electron_mass_mₑ": 0.67, "electron_masses_by_direction_mₑ": {"at 6° from c": 0.46, "along b": 0.74, "at 6° from the normal to the bc plane": 1.1}, "electron_density_of_states_mass_mₑ": 0.68, "effective_density_of_conduction_states_at_300_K_per_cm3": 1.4e+19, "conduction_bottom_at": "Γ", "distance_to_the_next_conduction_band_eV": 0.69, "hole_mass_mₑ": 3.7, "hole_masses_by_direction_mₑ": {"along b": 2.4, "at 16° from [101]": 2.9, "at 27° from [10−1]": 18}, "hole_density_of_states_mass_mₑ": 4.2, "effective_density_of_valence_states_at_300_K_per_cm3": 2.2e+20, "valence_top_at": "Γ", "distance_to_the_next_valence_band_eV": 0.15}, "ground_state": {"method": "r²SCAN", "program": "our DFT code", "energy_above_hull_meV_per_atom": 2, "magnetic_order_without_4f_moments": "none"}, "notes_on_the_results": {"on_the_method": {"known_error": "We have no test on bands as narrow as its holes', whose masses depend strongly on the functional, and whose real carriers often hop as small polarons."}}, "run_times": {"this_property": ["Our DFT code, r²SCAN single point with band energies, 5 runs (18 atoms, 48 k-points): from 14 s (bands at 78 k-points) to 34 s (bands at 320 k-points) on 16 vCPUs (AMD EPYC), summing to 2.0 min.", "BoltzTraP2, band interpolation and Boltzmann transport (18 atoms, 4 bands, 587 irreducible k-points): 7 s on 4 vCPUs (AMD EPYC).", "Together these used 32 vCPU-minutes."]}}